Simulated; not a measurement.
{"formula": "C18H18N2O", "space_group": "P2_1", "property": "Bader charges", "method": {"name": "r²SCAN+rVV10, with Bader's analysis of the density", "program": "our DFT code", "known_error": "In our tests on over 100 crystals, our DFT code's and VASP's mean charges of an element differed by 0.01 e in the median, and by about 0.3 e at most, in perchlorates, where our DFT code's match a calculation with all the electrons."}, "notes": ["Sites are numbered by element in the order of the structure's list, and are given only where an element's atoms differ by 0.05 e or more.", "A Bader charge is not an oxidation state: in a salt it's usually smaller, and in an alloy it also counts how the atoms share the space.", "Our own script averages the atoms' charges, and gives any maximum of the density on a bond between two like atoms of a non-metal or metalloid to those atoms.", "The remaining notes are on the crystal's structure and ground state.", "In a crystal of molecules, the gap in r²SCAN+rVV10 was typically 35 to 45% narrower than by G₀W₀ in our tests."], "values": {"mean_charges_e": {"C": 0.13, "H": 0.07, "O": -1.21, "N": -1.18}, "charges_of_unlike_sites_e": {"C1": -0.03, "C2": 0.35, "C3": 0.29, "C4": 1.02, "C5": 0.0, "C6": 0.04, "C7": 0.37, "C8": -0.01, "C9": -0.1, "C10": 0.33, "C11": -0.07, "C12": -0.04, "C13": 0.38, "C14": -0.01, "C15": -0.05, "C16": -0.05, "C17": -0.02, "C18": -0.05, "H1": 0.07, "H2": 0.04, "H3": 0.05, "H4": 0.07, "H5": 0.02, "H6": 0.03, "H7": 0.05, "H8": 0.47, "H9": 0.09, "H10": 0.06, "H11": 0.0, "H12": 0.05, "H13": 0.01, "H14": 0.05, "H15": 0.03, "H16": 0.06, "H17": 0.03, "H18": 0.05, "N1": -1.02, "N2": -1.35}, "mean_basin_volumes_Å3": {"C": 9.4, "H": 6.5, "O": 19.4, "N": 12.8}}, "structure": {"cell": {"a": 9.69, "b": 7.256, "c": 10.452, "beta": 108.19}, "sites": [["C", "2a", 0.0058, -0.001, 0.3188], ["C", "2a", 0.0107, 0.6796, 0.6063], ["C", "2a", 0.0164, 0.8781, 0.7917], ["C", "2a", 0.0295, 0.2086, 0.1437], ["C", "2a", 0.0479, 0.537, 0.8342], ["C", "2a", 0.1124, 0.5, 0.2838], ["C", "2a", 0.1321, 0.2647, 0.4624], ["C", "2a", 0.1897, 0.4131, 0.4163], ["C", "2a", 0.2068, 0.5863, 0.8748], ["C", "2a", 0.2373, 0.7251, 0.779], ["C", "2a", 0.3056, 0.5159, 0.9823], ["C", "2a", 0.3254, 0.4534, 0.5166], ["C", "2a", 0.3435, 0.3204, 0.6209], ["C", "2a", 0.3564, 0.8623, 0.8438], ["C", "2a", 0.4312, 0.5899, 0.5306], ["C", "2a", 0.4339, 0.9603, 0.2517], ["C", "2a", 0.4628, 0.3236, 0.7372], ["C", "2a", 0.4495, 0.0918, 0.3538], ["H", "2a", 0.0263, 0.4226, 0.8928], ["H", "2a", 0.0596, 0.3885, 0.6596], ["H", "2a", 0.0674, 0.6482, 0.5334], ["H", "2a", 0.0888, 0.9579, 0.8751], ["H", "2a", 0.0722, 0.6378, 0.2963], ["H", "2a", 0.1193, 0.9548, 0.3504], ["H", "2a", 0.1838, 0.5166, 0.2215], ["H", "2a", 0.2039, 0.095, 0.635], ["H", "2a", 0.2766, 0.4143, 0.0453], ["H", "2a", 0.2718, 0.6488, 0.7037], ["H", "2a", 0.3238, 0.96, 0.9088], ["H", "2a", 0.3396, 0.9667, 0.1624], ["H", "2a", 0.3872, 0.9374, 0.7665], ["H", "2a", 0.3671, 0.1973, 0.3414], ["H", "2a", 0.4186, 0.5544, 1.0062], ["H", "2a", 0.4196, 0.6936, 0.4531], ["H", "2a", 0.4531, 0.7904, 0.9048], ["H", "2a", 0.4748, 0.2242, 0.8171], ["O", "2a", 0.1154, 0.2126, 0.0804], ["N", "2a", 0.0996, 0.8177, 0.7018], ["N", "2a", 0.2244, 0.205, 0.5836]], "relaxed_in": "r²SCAN+rVV10", "starting_structure": "a measured one from the Crystallography Open Database"}, "ground_state": {"method": "r²SCAN+rVV10", "program": "our DFT code", "energy_above_hull_meV_per_atom": 181, "magnetic_order": "none"}, "notes_on_the_results": {"notes": ["The basins leave out 5% of the cell, where the density is under 0.001 electrons per bohr³.", "The remaining notes are on the crystal's structure and ground state.", "Its volume ends 6% smaller than in the measured structure from which it began. The calculation leaves out thermal and zero-point expansion."]}, "run_times": {"this_property": ["Our DFT code, r²SCAN+rVV10 single point with Bader charges (78 atoms, 60 k-points): 50 s on 16 vCPUs (Intel Xeon)."]}}